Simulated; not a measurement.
{"formula": "Li2U3V2O15", "space_group": "I4_1/amd", "property": "lattice thermal conductivity", "of": {"temperature_K": 300}, "method": {"name": "harmonic phonons by finite displacements in r²SCAN", "program": "Our DFT code for the forces and phonopy 4.13 for the interpolation, with our own scripts for the force constants and sums", "known_error": "In our tests of r²SCAN, 11 of 136 crystals with a measured structure had an imaginary mode, and in 7 crystals whose lowest mode was at 20i to 73i cm⁻¹, VASP's lay within 9 cm⁻¹ of it."}, "notes": ["Wavevectors q are in the reciprocal axes of the conventional cell.", "The vibrations are calculated without spin–orbit coupling, which can shift them with such heavy atoms.", "The remaining notes are on the crystal's structure and ground state.", "Where empty 5f levels set the gap, that in r²SCAN can be far narrower than a hybrid functional's, and we haven't tested it against measurement.", "With spin–orbit coupling a gap in r²SCAN is usually too narrow, so it needn't be nearer the real one than the gap without."], "caution": "Some of these results are doubtful; see the notes after them.", "structure": {"origin_choice": 2, "cell": {"a": 7.36, "c": 24.672}, "sites": [["Li", "8e", 0, 0.25, 0.0307], ["U", "4a", 0, 0.75, 0.125], ["U", "8e", 0, 0.25, 0.2895], ["V", "8e", 0, 0.25, 0.1568], ["O", "4b", 0, 0.25, 0.375], ["O", "8e", 0, 0.25, 0.8017], ["O", "16h", 0, 0.0049, 0.2875], ["O", "16h", 0, 0.059, 0.1178], ["O", "16h", 0, 0.0737, 0.548]], "relaxed_in": "r²SCAN", "starting_structure": "a calculated one from the Materials Project"}, "values": {"conductivity_W_per_m_K": null}, "ground_state": {"method": "r²SCAN", "program": "our DFT code", "energy_above_hull_meV_per_atom": 0, "magnetic_order": "none"}, "notes_on_the_results": {"notes": ["No conductivity was calculated, since the Boltzmann equation needs every phonon to be real.", "There are imaginary modes at 4 of the 4 wavevectors that were calculated. The lowest calculated mode is 101i cm⁻¹ at the zone-boundary point q = (0, 0, 1). It has 80% of its kinetic energy on Li and 18% on O, and moves the atoms mostly perpendicular to c. Li moves furthest. So the crystal would distort at 0 K, unless zero-point motion prevents it. Heat can make such a structure stable, which harmonic phonons can't show.", "The remaining notes are on the crystal's structure and ground state.", "The ground state's band edges weren't searched for again with spin–orbit coupling, so its gap with that may be too wide."]}, "run_times": {"this_property": ["Our DFT code, r²SCAN single point, 94 runs: from 16 s (44 atoms, 4×4×4 k-mesh) to 5.5 min (88 atoms, 32 k-points) on 16 vCPUs, summing to 3.2 h.", "Our DFT code, r²SCAN DFPT permittivity and Born charges with their ground state (44 atoms, 32 k-points, 32-point k-mesh for the field's response in a reduced basis): 8.9 min on 16 vCPUs (AMD EPYC).", "phonopy, phonon spectrum and thermal properties from given force constants (44 atoms): 26 s on 4 vCPUs (Intel Xeon).", "phonopy, phonon density of states from given force constants (44 atoms): 4 s on 4 vCPUs (Intel Xeon).", "Together these used 54 vCPU-hours."]}}